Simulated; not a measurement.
{"material": "amorphous Nd₁O₀.₉₁N₀.₃₉ on 3C-SiC", "family": "amorphous insulators on silicon, germanium and other cubic channels", "design": {"channel": "3C-SiC", "host": "Nd", "guest": null, "share": 0.3, "nitrogen": 0.3}, "what": "one periodic stack of amorphous Nd₁O₀.₉₁N₀.₃₉ and 3C-SiC(001), with two interfaces", "formula": "Nd35C60N19O44Si70", "method": "A stack is periodic, with two abrupt interfaces on 3C-SiC(001), and has no native oxide, interlayer, hydrogen or fixed charge. Both of the channel's faces end in Si. The insulator has just enough extra anions to take the electrons of the faces' cut bonds. The insulator was melted and quenched between the faces by the learned potential PET-MAD, with every mass set to 25 u, under restraints that keep the channel whole, its back bonds free of anions, the anions apart and the film unpolarised. Then r²SCAN relaxed it for up to about eight steps at one k-point, with the channel's inner planes held, and lined up the two sides by the potentials at their atoms. The insulator's edges are medians over 6 cells of the glass alone, which PET-MAD quenched and r²SCAN relaxed. They are from PBE0 with 1/ε∞ of exact exchange, in one snapshot of PET-MAD's zero-point and 300 K vibrations. The channel's edges are HSE06's at r²SCAN's lattice, with the valence edge raised as spin–orbit coupling raises r²SCAN's. The code is our DFT code, but for the channel's lattice and spin–orbit shift and the glass's ε∞, which are VASP's.", "check_against_measurements": {"summary": "This method failed its check, against internal photoemission from one group on 12 channels and photoemission from seven groups on silicon. Between channels, a change in the insulator's conduction edge over the channel's valence edge was 0.68 eV off (root mean square), where 0.5 was allowed and predicting no change gives 0.70. A change of insulator was 0.69 eV off for electrons, against 0.64, and 0.87 for holes, against 0.92. Without silica, both were about twice as far off as predicting no change. Against internal photoemission, the conduction edges of insulators other than silica lay 0.5 eV too low on silicon, on average, and 0.5 eV too high on germanium. Barriers for holes were 0.7 eV too high on average, and Al₂O₃'s and HfO₂'s on silicon 0.9 to 2.3 eV too high. Nine of the alloy channels weren't compared, SiGe among them. The channel's gap, which the barrier for electrons subtracts, is unchecked, as are the density, the permittivity and the bonds.", "properties": {}}, "known_limit": "Where our DFT code holds a lanthanide's 4f shell in the core, it uses pslibrary's PAW files with an added f projector. That projector was set by agreement with VASP, so a repeat in VASP isn't wholly independent.", "caveats": ["The potential feels no long-range field, and it sets where the ions near the interface end up, and so the interface's dipole. Melting eight pairs again in r²SCAN moved their mean barriers by up to 0.7 eV, and the standard errors leave that out.", "A stack has a gap if r²SCAN gives it over 0.3 eV at its one k-point. The others are averaged in, and the mean is unsound if they are the majority.", "The learned potential treated Nd as La. DFT has Nd with its 4f shell in the core, so the edges leave out any 4f levels.", "By our own rule, a cell is partly crystallised if its cations' strongest Bragg peak is over half a perfect crystal's. Glassy ones have 0.15 to 0.4 of it, and some lie between.", "The hybrid's gaps of these glasses can miss those of real films by about 2 eV either way. Silica's is 9.9 eV against a measured 8.9 (Afanas'ev and Stesmans, 2000)."], "this_stack": {"electron_barrier_ev": 1.04, "hole_barrier_ev": -0.445, "r2scan_gap_at_one_k_point_ev": 1.676}, "mean_of_all_stacks": {"electron_barrier_ev": 0.916, "hole_barrier_ev": -0.321, "percent_with_a_gap": 90.0}, "partly_crystallised": false, "strongest_bragg_peak_of_the_cations": 0.277, "mean_atom_of_the_channel_faces": {"bonds_to_insulator_anions": 2.0, "bonds_to_insulator_cations": 0.0, "bonds_along_the_face": 0.0, "share_with_under_four_bonds": 0.0}, "largest_force_left_ev_angstrom": 0.201, "quench_ps": 13.8, "structure_from_learned_potential": {"lattice_angstrom": [[8.708, 4.354, 0.0], [-4.354, 8.708, 0.0], [0.0, 0.0, 33.759]], "sites_fractional": [["Si", 0.0061, 0.0034, 0.3864], ["Si", 0.2958, 0.0995, 0.3894], ["Si", 0.1813, 0.3944, 0.3832], ["Si", 0.4659, 0.4953, 0.3907], ["Si", 0.401, 0.7997, 0.3868], ["Si", 0.7047, 0.9019, 0.3843], ["Si", 0.5889, 0.197, 0.3874], ["Si", 0.8933, 0.2984, 0.3849], ["Si", 0.8399, 0.6011, 0.3888], ["Si", 0.1241, 0.7071, 0.3841], ["C", 0.2444, 0.2459, 0.3546], ["C", 0.3514, 0.9512, 0.3556], ["C", 0.4493, 0.6474, 0.3558], ["C", 0.544, 0.3536, 0.3576], ["C", 0.6501, 0.0513, 0.3548], ["C", 0.7567, 0.7449, 0.357], ["C", 0.8532, 0.4511, 0.3545], ["C", 0.9469, 0.1491, 0.3547], ["C", 0.0554, 0.8542, 0.3539], ["C", 0.1491, 0.5498, 0.3529], ["Si", 0.0982, 0.1981, 0.3218], ["Si", 0.2036, 0.9023, 0.322], ["Si", 0.3013, 0.5998, 0.3215], ["Si", 0.397, 0.2994, 0.3229], ["Si", 0.4986, 0.0, 0.3224], ["Si", 0.6018, 0.6962, 0.3235], ["Si", 0.6964, 0.4029, 0.3235], ["Si", 0.7989, 0.0999, 0.3218], ["Si", 0.9041, 0.8005, 0.3224], ["Si", 0.0003, 0.5003, 0.3209], ["C", 0.15, 0.05, 0.2902], ["C", 0.45, 0.15, 0.2902], ["C", 0.35, 0.45, 0.2902], ["C", 0.65, 0.55, 0.2902], ["C", 0.55, 0.85, 0.2902], ["C", 0.85, 0.95, 0.2902], ["C", 0.75, 0.25, 0.2902], ["C", 0.05, 0.35, 0.2902], ["C", 0.95, 0.65, 0.2902], ["C", 0.25, 0.75, 0.2902], ["Si", 0.0, 0.0, 0.258], ["Si", 0.3, 0.1, 0.258], ["Si", 0.2, 0.4, 0.258], ["Si", 0.5, 0.5, 0.258], ["Si", 0.4, 0.8, 0.258], ["Si", 0.7, 0.9, 0.258], ["Si", 0.6, 0.2, 0.258], ["Si", 0.9, 0.3, 0.258], ["Si", 0.8, 0.6, 0.258], ["Si", 0.1, 0.7, 0.258], ["C", 0.25, 0.25, 0.2257], ["C", 0.35, 0.95, 0.2257], ["C", 0.45, 0.65, 0.2257], ["C", 0.55, 0.35, 0.2257], ["C", 0.65, 0.05, 0.2257], ["C", 0.75, 0.75, 0.2257], ["C", 0.85, 0.45, 0.2257], ["C", 0.95, 0.15, 0.2257], ["C", 0.05, 0.85, 0.2257], ["C", 0.15, 0.55, 0.2257], ["Si", 0.1, 0.2, 0.1935], ["Si", 0.2, 0.9, 0.1935], ["Si", 0.3, 0.6, 0.1935], ["Si", 0.4, 0.3, 0.1935], ["Si", 0.5, 1.0, 0.1935], ["Si", 0.6, 0.7, 0.1935], ["Si", 0.7, 0.4, 0.1935], ["Si", 0.8, 0.1, 0.1935], ["Si", 0.9, 0.8, 0.1935], ["Si", 1.0, 0.5, 0.1935], ["C", 0.15, 0.05, 0.1612], ["C", 0.45, 0.15, 0.1612], ["C", 0.35, 0.45, 0.1612], ["C", 0.65, 0.55, 0.1612], ["C", 0.55, 0.85, 0.1612], ["C", 0.85, 0.95, 0.1612], ["C", 0.75, 0.25, 0.1612], ["C", 0.05, 0.35, 0.1612], ["C", 0.95, 0.65, 0.1612], ["C", 0.25, 0.75, 0.1612], ["Si", 0.0, 0.0, 0.129], ["Si", 0.3, 0.1, 0.129], ["Si", 0.2, 0.4, 0.129], ["Si", 0.5, 0.5, 0.129], ["Si", 0.4, 0.8, 0.129], ["Si", 0.7, 0.9, 0.129], ["Si", 0.6, 0.2, 0.129], ["Si", 0.9, 0.3, 0.129], ["Si", 0.8, 0.6, 0.129], ["Si", 0.1, 0.7, 0.129], ["C", 0.25, 0.25, 0.0967], ["C", 0.35, 0.95, 0.0967], ["C", 0.45, 0.65, 0.0967], ["C", 0.55, 0.35, 0.0967], ["C", 0.65, 0.05, 0.0967], ["C", 0.75, 0.75, 0.0967], ["C", 0.85, 0.45, 0.0967], ["C", 0.95, 0.15, 0.0967], ["C", 0.05, 0.85, 0.0967], ["C", 0.15, 0.55, 0.0967], ["Si", 0.1007, 0.196, 0.0642], ["Si", 0.2016, 0.8959, 0.0648], ["Si", 0.2995, 0.6003, 0.0641], ["Si", 0.3995, 0.3018, 0.0647], ["Si", 0.4972, 0.0031, 0.0656], ["Si", 0.5985, 0.703, 0.0643], ["Si", 0.7036, 0.4029, 0.0629], ["Si", 0.8016, 0.102, 0.0652], ["Si", 0.8997, 0.7981, 0.0649], ["Si", 0.9967, 0.4968, 0.0628], ["C", 0.1537, 0.0443, 0.0327], ["C", 0.4501, 0.1537, 0.0321], ["C", 0.3503, 0.4494, 0.0308], ["C", 0.6514, 0.5545, 0.0294], ["C", 0.5424, 0.8563, 0.0334], ["C", 0.8507, 0.9514, 0.034], ["C", 0.7559, 0.2506, 0.03], ["C", 0.0479, 0.3419, 0.0294], ["C", 0.9458, 0.6482, 0.03], ["C", 0.2489, 0.747, 0.0312], ["Si", 0.0076, 0.9762, 0.0018], ["Si", 0.3047, 0.0915, 0.0006], ["Si", 0.2004, 0.3952, 0.0003], ["Si", 0.4966, 0.5107, 0.9987], ["Si", 0.3963, 0.8044, 0.9984], ["Si", 0.6903, 0.9219, 0.0056], ["Si", 0.5996, 0.2061, 0.0015], ["Si", 0.9109, 0.2655, 0.9943], ["Si", 0.7906, 0.6294, 0.996], ["Si", 0.099, 0.6971, 0.9988], ["Nd", 0.441, 0.7488, 0.9046], ["Nd", 0.6999, 0.3803, 0.4786], ["O", 0.7816, 0.5446, 0.4299], ["N", 0.015, 0.0462, 0.6627], ["O", 0.1451, 0.5399, 0.975], ["O", 0.8711, 0.3347, 0.8644], ["O", 0.5269, 0.5418, 0.4327], ["Nd", 0.236, 0.1186, 0.6741], ["O", 0.7304, 0.7859, 0.9798], ["O", 0.5874, 0.2029, 0.5072], ["O", 0.56, 0.5656, 0.8709], ["O", 0.9175, 0.7044, 0.5046], ["O", 0.5927, 0.5236, 0.777], ["N", 0.2613, 0.7474, 0.4146], ["N", 0.245, 0.5474, 0.7816], ["N", 0.045, 0.8376, 0.9716], ["O", 0.6585, 0.199, 0.6768], ["N", 0.279, 0.8119, 0.5058], ["Nd", 0.5928, 0.0461, 0.7349], ["Nd", 0.4631, 0.0461, 0.834], ["N", 0.6498, 0.903, 0.8715], ["Nd", 0.0423, 0.5396, 0.7356], ["Nd", 0.6184, 0.7094, 0.5703], ["O", 0.6043, 0.2357, 0.8601], ["N", 0.4884, 0.52, 0.6021], ["Nd", 0.8941, 0.2285, 0.6984], ["O", 0.0033, 0.9774, 0.8838], ["Nd", 0.419, 0.2891, 0.5614], ["N", 0.4474, 0.1471, 0.4145], ["O", 0.0915, 0.7419, 0.7047], ["N", 0.4099, 0.9613, 0.6939], ["O", 0.888, 0.8906, 0.8128], ["Nd", 0.345, 0.5962, 0.4815], ["Nd", 0.1232, 0.1948, 0.7871], ["Nd", 0.6735, 0.6488, 0.7198], ["O", 0.8674, 0.6669, 0.7643], ["O", 0.2044, 0.4479, 0.5182], ["O", 0.6368, 0.2147, 0.5899], ["O", 0.3117, 0.4408, 0.4108], ["Nd", 0.3377, 0.6618, 0.6389], ["Nd", 0.0066, 0.5762, 0.5543], ["N", 0.144, 0.0521, 0.4165], ["N", 0.9347, 0.6588, 0.8724], ["Nd", 0.9329, 0.8384, 0.6441], ["O", 0.8213, 0.5826, 0.9506], ["Nd", 0.3636, 0.45, 0.8389], ["Nd", 0.1039, 0.2373, 0.4907], ["Nd", 0.2372, 0.943, 0.5667], ["O", 0.9666, 0.1134, 0.9755], ["Nd", 0.9468, 0.8983, 0.7475], ["Nd", 0.6765, 0.4088, 0.6313], ["Nd", 0.0298, 0.4795, 0.9028], ["O", 0.5903, 0.5841, 0.5083], ["Nd", 0.1065, 0.7812, 0.84], ["N", 0.4965, 0.2217, 0.7789], ["Nd", 0.39, 0.4109, 0.7392], ["O", 0.2487, 0.2452, 0.9752], ["O", 0.2431, 0.602, 0.8772], ["N", 0.4406, 0.6037, 0.6987], ["O", 0.3481, 0.1305, 0.6096], ["O", 0.826, 0.4733, 0.6921], ["Nd", 0.7768, 0.0817, 0.5444], ["O", 0.1661, 0.9595, 0.7781], ["Nd", 0.6894, 0.3926, 0.9073], ["N", 0.4495, 0.6553, 0.9718], ["O", 0.747, 0.2507, 0.4102], ["O", 0.8511, 0.9464, 0.4102], ["Nd", 0.3321, 0.7933, 0.7446], ["O", 0.0382, 0.3491, 0.4098], ["O", 0.6418, 0.9053, 0.5124], ["O", 0.6513, 0.0614, 0.9779], ["O", 0.0042, 0.0272, 0.516], ["O", 0.8874, 0.3162, 0.5146], ["O", 0.2404, 0.2335, 0.8562], ["O", 0.1092, 0.74, 0.597], ["O", 0.8838, 0.3343, 0.9519], ["O", 0.436, 0.8358, 0.5998], ["Nd", 0.0811, 0.859, 0.4725], ["Nd", 0.7028, 0.3368, 0.7998], ["N", 0.5331, 0.8691, 0.7821], ["O", 0.7644, 0.8673, 0.6984], ["N", 0.3489, 0.9532, 0.9704], ["Nd", 0.7011, 0.7286, 0.8216], ["Nd", 0.7143, 0.7366, 0.4704], ["Nd", 0.4493, 0.0236, 0.4808], ["O", 0.9841, 0.6687, 0.4094], ["O", 0.809, 0.5729, 0.5923], ["O", 0.5603, 0.8492, 0.4108], ["N", 0.2927, 0.1321, 0.5211], ["Nd", 0.563, 0.0237, 0.634], ["N", 0.1478, 0.2934, 0.7228], ["O", 0.2958, 0.9128, 0.8731], ["N", 0.8743, 0.1692, 0.7682], ["Nd", 0.8213, 0.0762, 0.8496], ["Nd", 0.8508, 0.815, 0.9176], ["Nd", 0.1866, 0.0739, 0.9114], ["O", 0.5541, 0.3529, 0.9752], ["O", 0.7516, 0.9121, 0.5977]]}, "structure_after_r2scan": {"lattice_angstrom": [[8.708, 4.354, 0.0], [-4.354, 8.708, 0.0], [0.0, 0.0, 33.759]], "sites_fractional": [["Si", 0.0063, 0.0033, 0.3874], ["Si", 0.2976, 0.0994, 0.3897], ["Si", 0.1798, 0.3946, 0.3833], ["Si", 0.4655, 0.4851, 0.3926], ["Si", 0.4021, 0.7988, 0.3881], ["Si", 0.7027, 0.9013, 0.3843], ["Si", 0.5896, 0.1979, 0.3882], ["Si", 0.8926, 0.299, 0.3854], ["Si", 0.8352, 0.6075, 0.3887], ["Si", 0.1241, 0.7068, 0.386], ["C", 0.2442, 0.246, 0.3547], ["C", 0.3523, 0.9497, 0.3559], ["C", 0.4509, 0.6441, 0.3578], ["C", 0.5432, 0.351, 0.3574], ["C", 0.6504, 0.0519, 0.3552], ["C", 0.7564, 0.7475, 0.3561], ["C", 0.8512, 0.4528, 0.3554], ["C", 0.9459, 0.1491, 0.3553], ["C", 0.0557, 0.854, 0.3548], ["C", 0.1487, 0.5507, 0.3533], ["Si", 0.0979, 0.1978, 0.3222], ["Si", 0.2036, 0.902, 0.3227], ["Si", 0.3018, 0.5991, 0.3225], ["Si", 0.3966, 0.2989, 0.323], ["Si", 0.4988, 0.0, 0.3229], ["Si", 0.6012, 0.6958, 0.324], ["Si", 0.6957, 0.4026, 0.3239], ["Si", 0.7987, 0.0999, 0.3222], ["Si", 0.9047, 0.8011, 0.3226], ["Si", 0.9998, 0.5012, 0.3215], ["C", 0.15, 0.05, 0.2902], ["C", 0.45, 0.15, 0.2902], ["C", 0.35, 0.45, 0.2902], ["C", 0.65, 0.55, 0.2902], ["C", 0.55, 0.85, 0.2902], ["C", 0.85, 0.95, 0.2902], ["C", 0.75, 0.25, 0.2902], ["C", 0.05, 0.35, 0.2902], ["C", 0.95, 0.65, 0.2902], ["C", 0.25, 0.75, 0.2902], ["Si", 0.0, 0.0, 0.258], ["Si", 0.3, 0.1, 0.258], ["Si", 0.2, 0.4, 0.258], ["Si", 0.5, 0.5, 0.258], ["Si", 0.4, 0.8, 0.258], ["Si", 0.7, 0.9, 0.258], ["Si", 0.6, 0.2, 0.258], ["Si", 0.9, 0.3, 0.258], ["Si", 0.8, 0.6, 0.258], ["Si", 0.1, 0.7, 0.258], ["C", 0.25, 0.25, 0.2257], ["C", 0.35, 0.95, 0.2257], ["C", 0.45, 0.65, 0.2257], ["C", 0.55, 0.35, 0.2257], ["C", 0.65, 0.05, 0.2257], ["C", 0.75, 0.75, 0.2257], ["C", 0.85, 0.45, 0.2257], ["C", 0.95, 0.15, 0.2257], ["C", 0.05, 0.85, 0.2257], ["C", 0.15, 0.55, 0.2257], ["Si", 0.1, 0.2, 0.1935], ["Si", 0.2, 0.9, 0.1935], ["Si", 0.3, 0.6, 0.1935], ["Si", 0.4, 0.3, 0.1935], ["Si", 0.5, 1.0, 0.1935], ["Si", 0.6, 0.7, 0.1935], ["Si", 0.7, 0.4, 0.1935], ["Si", 0.8, 0.1, 0.1935], ["Si", 0.9, 0.8, 0.1935], ["Si", 1.0, 0.5, 0.1935], ["C", 0.15, 0.05, 0.1612], ["C", 0.45, 0.15, 0.1612], ["C", 0.35, 0.45, 0.1612], ["C", 0.65, 0.55, 0.1612], ["C", 0.55, 0.85, 0.1612], ["C", 0.85, 0.95, 0.1612], ["C", 0.75, 0.25, 0.1612], ["C", 0.05, 0.35, 0.1612], ["C", 0.95, 0.65, 0.1612], ["C", 0.25, 0.75, 0.1612], ["Si", 0.0, 0.0, 0.129], ["Si", 0.3, 0.1, 0.129], ["Si", 0.2, 0.4, 0.129], ["Si", 0.5, 0.5, 0.129], ["Si", 0.4, 0.8, 0.129], ["Si", 0.7, 0.9, 0.129], ["Si", 0.6, 0.2, 0.129], ["Si", 0.9, 0.3, 0.129], ["Si", 0.8, 0.6, 0.129], ["Si", 0.1, 0.7, 0.129], ["C", 0.25, 0.25, 0.0967], ["C", 0.35, 0.95, 0.0967], ["C", 0.45, 0.65, 0.0967], ["C", 0.55, 0.35, 0.0967], ["C", 0.65, 0.05, 0.0967], ["C", 0.75, 0.75, 0.0967], ["C", 0.85, 0.45, 0.0967], ["C", 0.95, 0.15, 0.0967], ["C", 0.05, 0.85, 0.0967], ["C", 0.15, 0.55, 0.0967], ["Si", 0.1005, 0.1964, 0.064], ["Si", 0.2015, 0.8967, 0.0643], ["Si", 0.2995, 0.6007, 0.0637], ["Si", 0.3994, 0.3021, 0.0645], ["Si", 0.4974, 0.003, 0.0652], ["Si", 0.5991, 0.7032, 0.0636], ["Si", 0.7037, 0.4037, 0.0626], ["Si", 0.8017, 0.102, 0.0649], ["Si", 0.8992, 0.7981, 0.0644], ["Si", 0.9966, 0.4974, 0.0625], ["C", 0.1531, 0.0455, 0.0329], ["C", 0.4497, 0.1544, 0.0324], ["C", 0.3502, 0.4495, 0.0309], ["C", 0.6527, 0.5554, 0.0288], ["C", 0.5435, 0.8565, 0.0331], ["C", 0.8504, 0.9514, 0.0341], ["C", 0.7557, 0.2512, 0.0306], ["C", 0.0485, 0.3428, 0.03], ["C", 0.9453, 0.6483, 0.0299], ["C", 0.2491, 0.7479, 0.0313], ["Si", 0.0072, 0.9776, 0.0014], ["Si", 0.3033, 0.0937, 0.0007], ["Si", 0.1997, 0.3953, 0.0003], ["Si", 0.4969, 0.5107, 0.9987], ["Si", 0.3964, 0.8063, 0.9978], ["Si", 0.6914, 0.9218, 0.0051], ["Si", 0.5996, 0.2067, 0.002], ["Si", 0.9112, 0.2682, 0.9951], ["Si", 0.7924, 0.6313, 0.9944], ["Si", 0.0985, 0.6983, 0.9989], ["Nd", 0.4288, 0.7077, 0.9031], ["Nd", 0.7148, 0.4096, 0.4789], ["O", 0.7661, 0.5763, 0.4304], ["N", 0.0463, 0.0314, 0.6713], ["O", 0.1448, 0.5402, 0.9756], ["O", 0.8808, 0.341, 0.8668], ["O", 0.527, 0.5013, 0.4362], ["Nd", 0.2632, 0.1249, 0.6731], ["O", 0.7331, 0.7884, 0.9785], ["O", 0.6054, 0.2256, 0.5089], ["O", 0.5645, 0.5457, 0.8755], ["O", 0.9645, 0.7463, 0.5033], ["O", 0.6379, 0.5378, 0.7772], ["N", 0.2624, 0.7486, 0.4167], ["N", 0.2625, 0.4783, 0.7871], ["N", 0.0451, 0.8385, 0.9721], ["O", 0.7013, 0.1969, 0.6766], ["N", 0.3263, 0.8317, 0.507], ["Nd", 0.6274, 0.0693, 0.7375], ["Nd", 0.4948, 0.0348, 0.8352], ["N", 0.6919, 0.9157, 0.8685], ["Nd", 0.0862, 0.531, 0.7386], ["Nd", 0.6434, 0.7134, 0.5696], ["O", 0.6119, 0.2382, 0.8612], ["N", 0.5156, 0.5123, 0.5995], ["Nd", 0.9287, 0.2369, 0.7], ["O", 0.0202, 0.973, 0.8834], ["Nd", 0.4451, 0.2906, 0.5625], ["N", 0.4488, 0.1454, 0.4151], ["O", 0.1576, 0.7278, 0.7109], ["N", 0.4491, 0.9909, 0.6956], ["O", 0.9237, 0.9063, 0.8061], ["Nd", 0.3741, 0.6142, 0.4829], ["Nd", 0.1597, 0.1998, 0.7818], ["Nd", 0.7236, 0.6366, 0.7175], ["O", 0.9138, 0.6698, 0.7635], ["O", 0.2263, 0.4752, 0.5181], ["O", 0.6607, 0.2212, 0.5907], ["O", 0.3071, 0.4394, 0.4115], ["Nd", 0.3755, 0.6482, 0.6395], ["Nd", 0.0269, 0.59, 0.5488], ["N", 0.1456, 0.0539, 0.4163], ["N", 0.9417, 0.6734, 0.8694], ["Nd", 0.951, 0.8505, 0.6375], ["O", 0.8238, 0.5868, 0.9488], ["Nd", 0.379, 0.4088, 0.8444], ["Nd", 0.1188, 0.2686, 0.4906], ["Nd", 0.288, 0.9321, 0.5705], ["O", 0.9641, 0.1161, 0.9765], ["Nd", 0.999, 0.8865, 0.7387], ["Nd", 0.7094, 0.4125, 0.629], ["Nd", 0.0265, 0.4928, 0.9026], ["O", 0.6264, 0.6151, 0.5057], ["Nd", 0.1095, 0.7985, 0.8381], ["N", 0.5309, 0.2335, 0.7797], ["Nd", 0.4301, 0.4185, 0.7417], ["O", 0.249, 0.246, 0.9756], ["O", 0.2528, 0.5698, 0.8824], ["N", 0.4859, 0.611, 0.6977], ["O", 0.3808, 0.1286, 0.6096], ["O", 0.8618, 0.4703, 0.6883], ["Nd", 0.7866, 0.0915, 0.5427], ["O", 0.2027, 0.9586, 0.7742], ["Nd", 0.6955, 0.3813, 0.9087], ["N", 0.4482, 0.6549, 0.9723], ["O", 0.7472, 0.2561, 0.4115], ["O", 0.8473, 0.9444, 0.4113], ["Nd", 0.3792, 0.8195, 0.7387], ["O", 0.0373, 0.3488, 0.4104], ["O", 0.6604, 0.9248, 0.5118], ["O", 0.6503, 0.0626, 0.9787], ["O", 0.9891, 0.0748, 0.5066], ["O", 0.9204, 0.3876, 0.5134], ["O", 0.2673, 0.2007, 0.8563], ["O", 0.1359, 0.7586, 0.5948], ["O", 0.8851, 0.3417, 0.9537], ["O", 0.4702, 0.8312, 0.6039], ["Nd", 0.1272, 0.9043, 0.477], ["Nd", 0.7297, 0.3498, 0.8038], ["N", 0.5685, 0.888, 0.7817], ["O", 0.8091, 0.8422, 0.6933], ["N", 0.348, 0.9561, 0.9712], ["Nd", 0.738, 0.7466, 0.8163], ["Nd", 0.7669, 0.7732, 0.4711], ["Nd", 0.4696, 0.045, 0.4824], ["O", 0.9819, 0.6661, 0.4094], ["O", 0.8322, 0.5865, 0.5915], ["O", 0.5623, 0.8486, 0.4116], ["N", 0.2984, 0.1403, 0.52], ["Nd", 0.5935, 0.0342, 0.6356], ["N", 0.1823, 0.2972, 0.7173], ["O", 0.3165, 0.8945, 0.8722], ["N", 0.9082, 0.2033, 0.7693], ["Nd", 0.8539, 0.0796, 0.8465], ["Nd", 0.8544, 0.8194, 0.9155], ["Nd", 0.2133, 0.0571, 0.9095], ["O", 0.5549, 0.3525, 0.9754], ["O", 0.7756, 0.9252, 0.5953]]}, "definitions": "The barrier for holes is the channel's valence edge less the insulator's, and that for electrons is the insulator's conduction edge less the channel's. By our own rule, the glass's valence edge passes over one filled level for every 20 anions, which in oxides usually puts it 0.2 to 0.7 eV under the highest, and with nitrogen can put it further. Its conduction edge passes over up to as many empty levels that are spread over fewer than ten atoms.", "run_times": ["r²SCAN and HSE06 on the channel's crystal in our DFT code (8 atoms): 9 s on 16 vCPUs (AMD EPYC).", "melt, quench and vibrations of the glass with PET-MAD, 6 runs (92 atoms): 1,351 to 1,465 s each on 4 vCPUs (AMD EPYC).", "r²SCAN relaxation of the glass in our DFT code, 6 runs (92 atoms): 174 to 1,582 s each on 16 vCPUs (AMD EPYC, Intel Xeon).", "levels of the glass in our DFT code, once with HSE06 and twice with dielectric-dependent PBE0, 6 runs (92 atoms): 245 to 805 s each on 16 vCPUs (AMD EPYC, Intel Xeon).", "melt and quench of the insulator on the channel with PET-MAD, 10 runs (228 atoms): 499 to 1,244 s each on 16 vCPUs (AMD EPYC, Intel Xeon).", "r²SCAN relaxation of the stack in our DFT code, 10 runs (228 atoms): 117 to 385 s each on 16 vCPUs (AMD EPYC, Intel Xeon)."]}